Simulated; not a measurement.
{"formula": "La6As3P2S", "space_group": "C2/m", "property": "relaxed structure and formation energy", "method": {"name": "r²SCAN+rVV10", "program": "dft"}, "notes": ["A learned potential took the relaxation's first steps, and DFT finished it. No distortion of lower symmetry was looked for, except any that an order of spins or orbitals brings, so the crystal may be unstable against one.", "The hull is built from a list of measured and predicted phases of these elements, in the same method. Most of those were relaxed by a learned potential and then loosely by DFT, which in a few left the potential's cell as it was.", "The states at the Fermi level are averaged over about 0.1 eV.", "A label such as La1 counts that element's sites, in the structure's order.", "Our list of phases has no other structure of this formula, so none was compared."], "values": {"formation_energy_eV_per_atom": -1.962, "energy_above_hull_meV_per_atom": 7, "cohesive_energy_eV_per_atom": 5.69, "band_gap_eV": 0.0, "states_at_fermi_level_per_eV_per_atom": 0.2, "unenhanced_sommerfeld_coefficient_mJ_per_K2_per_mol_of_atoms": 0.47, "density_g_per_cm3": 5.67, "volume_Å3_per_atom": 28.13, "magnetic_order": "none", "dimensions_of_bonding": 3, "is_polar": false, "nearest_neighbours_Å": {"La–P": 2.99, "La–As": 3.04, "La–S": 3.04}, "neighbours": {"La1": "2 P at 3.01 Å, 1 S at 3.04 Å and 3 As at 3.06 Å [LaP₂SAs₃ octahedron]", "La2": "3 P (2 at 3.03 and 1 at 3.04 Å) and 3 As at 3.07 Å [LaP₃As₃ octahedron]", "La3": "1 P at 2.99 Å, 3 As at 3.04 Å and 2 S at 3.05 Å [LaPAs₃S₂ octahedron]", "As1 and As2": "6 La at 3.04 to 3.07 Å", "P": "6 La at 2.99 to 3.04 Å", "S": "6 La (2 at 3.04 and 4 at 3.05 Å)"}, "lowest_mixture_of_other_formulas": [{"formula": "La6As5S", "space_group": "C2/m", "share_of_atoms": 0.6, "formation_energy_eV_per_atom": -1.968, "structure_is_from": "Alexandria"}, {"formula": "La6P5S", "space_group": "C2/m", "share_of_atoms": 0.4, "formation_energy_eV_per_atom": -1.971, "structure_is_from": "Alexandria"}], "energy_above_that_mixture_meV_per_atom": 7}, "structure": {"cell": {"a": 18.732, "b": 4.305, "c": 8.6, "beta": 103.2}, "sites": [["La", "4i", 0.1669, 0, 0.5874], ["La", "4i", 0.1682, 0, 0.0804], ["La", "4i", 0.4987, 0, 0.2485], ["As", "2a", 0, 0, 0], ["As", "4i", 0.3344, 0, 0.6657], ["P", "4i", 0.3346, 0, 0.1689], ["S", "2c", 0, 0, 0.5]], "relaxed_in": "r²SCAN+rVV10", "before_relaxation": {"source": "a calculated one from the Alexandria database", "space_group": "C2/m", "cell": {"a": 18.768, "b": 4.311, "c": 8.621, "beta": 103.19}, "sites": [["La", "4i", 0.1667, 0, 0.5878], ["La", "4i", 0.1683, 0, 0.0798], ["La", "4i", 0.4985, 0, 0.249], ["As", "2a", 0, 0, 0], ["As", "4i", 0.3344, 0, 0.6658], ["P", "4i", 0.3345, 0, 0.1688], ["S", "2c", 0, 0, 0.5]]}}, "notes_on_the_results": {"notes": ["Through its 3 As, 2 P and 1 S, La1 shares edges with 12 La, and corners with 6 La (La–P/S/As–La 178 to 180°). Through its 3 As and 3 P, La2 shares edges with 12 La, and corners with 6 La (La–P/As–La 178 to 180°). Through its 3 As, 1 P and 2 S, La3 shares edges with 12 La, and corners with 6 La (La–P/As/S–La 179 to 180°).", "The formation energy is relative to double hcp La, grey As, black P (measured enthalpies usually start from red P or else from white P, which lies higher) and orthorhombic S₈.", "No lower state came from starting with parallel spins."], "on_the_method": {"known_error": "On compounds with a large volume per atom in our tests, it missed measured formation enthalpies by 0.06 eV per atom and volumes by 1.7% on average. Its competing phases and elements may have used any of our builds. Put on one zero, their energies agreed within 0.13 meV per atom in nine of ten, but about one magnetic run in fifty ended in another state."}}, "run_times": {"relaxation_and_ground_state": ["The learned potential PET-MAD, first guess at the structure, which DFT may not use (12 atoms): 9 s on 4 vCPUs (Intel Xeon).", "r²SCAN+rVV10 single point (12 atoms, 36 k-points, spin-polarised): 24 s on 4 vCPUs (AMD EPYC).", "r²SCAN+rVV10 single point, 4 runs (12 atoms): from 7 s (96 k-points, light settings) to 16 s (288 k-points) on 16 vCPUs (AMD EPYC), summing to 46 s.", "r²SCAN+rVV10 relaxation (12 atoms, 135 k-points, 5 steps): 20 s on 16 vCPUs (AMD EPYC).", "r²SCAN+rVV10 single point with band energies (12 atoms, 162 k-points, bands at 204 k-points): 24 s on 16 vCPUs (AMD EPYC).", "Together these used 26 vCPU-minutes."]}}